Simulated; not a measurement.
{"formula": "RbBeUS4", "space_group": "P2_1/m", "property": "refractive index and optical absorption", "method": {"name": "r²SCAN by independent particles, moved to HSE06's gap, without excitons, local fields, phonons or spin–orbit coupling", "program": "dft", "known_error": "We have no test on magnets, and in our tests on 54 other crystals with direct gaps over 1.2 eV, it missed the refractive index measured below the gap by 3% on average."}, "notes": ["Spin–orbit coupling, which is left out, splits a partly filled f shell, and may change the gap and this spectrum markedly.", "The onsets share the error of HSE06's gap. We have no test on such magnets, and in our tests on four magnetic dioxides of actinides HSE06 missed the measured gap by 0.3 eV on average.", "The remaining notes are on the crystal's structure and ground state.", "A partly filled 5f shell has several states in r²SCAN, and a calculation can end in one that is up to 0.1 eV per atom above the lowest, with another gap and another ranking of the magnetic orders.", "The ground state's moments on uranium are the spins alone, without the orbital moments that spin–orbit coupling brings. The real moments on uranium, and their order, may be quite different, or they may vanish.", "r²SCAN puts the filled 5f levels of uranium too high and the empty ones too low, so the real gap may be much wider than r²SCAN's.", "The ground state's two gaps alone don't show whether spin–orbit coupling has inverted the bands.", "r²SCAN can choose the wrong magnetic order, or give one to a crystal that really has none."], "caution": "Some of these results are doubtful; see the notes after them.", "values": {"refractive_index_at_long_wavelengths": 2.83, "electronic_permittivity": 8.0, "refractive_index_at_589_nm": 2.93, "refractive_index_at_589_nm_by_polarisation": {"nearly perpendicular to the ab plane": 2.62, "at 8° from a": 2.93, "at 6° from b": 3.28}, "birefringence_at_long_wavelengths": 0.696, "birefringence_at_589_nm": 0.658, "abbe_number": null, "onset_of_direct_absorption_at_1_per_μm_eV": 1.01, "onset_above_band_gap_eV": 0.0, "onset_of_direct_absorption_at_10_per_μm_eV": 1.47, "direct_absorption_at_589_nm_per_μm": 12, "efficiency_of_an_ideal_solar_cell_0.5_μm_thick_by_direct_absorption_percent": 31.6}, "structure": {"cell": {"a": 6.161, "b": 6.333, "c": 8.993, "beta": 109.42}, "sites": [["Rb", "2e", 0.2472, 0.25, 0.4462], ["Be", "2e", 0.719, 0.25, 0.8395], ["U", "2e", 0.258, 0.25, 0.9458], ["S", "2e", 0.912, 0.25, 0.6881], ["S", "2e", 0.9382, 0.25, 0.0736], ["S", "4f", 0.4879, 0.503, 0.8049]], "relaxed_in": "r²SCAN", "starting_structure": "a calculated one from the Alexandria database"}, "ground_state": {"method": "r²SCAN", "program": "dft", "energy_above_hull_meV_per_atom": 75, "magnetic_order": "antiferromagnetic"}, "notes_on_the_results": {"notes": ["Every transition is moved up by 0.81 eV, which makes the least direct gap 1.01 eV, as in HSE06. That is also its band gap.", "The transition across r²SCAN's least direct gap is weak: its Kane energy 2|p|²/m is 0.20 eV, as a mean over polarisations. No transition at that point up to 3.0 eV higher has a mean Kane energy of 1 eV.", "Some polarisation reaches 1 per μm at 1.01 eV, and at 1.77 eV all of them do, a spread of 0.76 eV. The first polarisation lies at 9° from a and the last nearly perpendicular to the ab plane, 89° apart.", "Up to 8 eV, the mean ε₂, smoothed by 0.1 eV, has peaks of 5.4 at 2.9 eV and 5.4 at 3.5 eV.", "Light of 589 nm lies above the direct gap, so the index there is the real part of a complex one, which we haven't tested and which can change fast with the wavelength. The mean index doesn't rise from 656 nm to 486, where it is 2.77 and 2.75, so it has no Abbe number.", "Sunlight (AM1.5G) offers 47.8 mA/cm² above the band gap of 1.01 eV, of which a film 500 nm thick on a mirror, with no reflection at its front, absorbs 47.7. With only the radiative loss of a perfect absorber with that gap, a film's efficiency would be 31.6%. That is as uncertain as the absorption near the edge.", "The shift exceeds the gap that it corrects, so the strength of the absorption near the edge is uncertain. Where that absorption is strong, the index is uncertain too, even at long wavelengths. In a magnet one shift for all transitions is crude, and those within an ion's own shell, which colour many such crystals, are missing. With uranium, spin–orbit coupling could lower the edge by anything from almost nothing to about 1.2 eV, and no value from this spectrum is corrected for that. If p, d or f levels of uranium form a band edge, spin–orbit coupling mixes them, which can brighten a weak or forbidden transition, though not one that parity forbids, and can shrink the spread between polarisations. r²SCAN misplaces the f levels of uranium, so the transitions from or to them are unreliable."]}, "run_times": {"this_property": ["HSE06 single point with band energies, 2 runs (28 atoms, 12 k-points, bands at 9 k-points, spin-polarised): 17 to 20 min each on 32 vCPUs (Intel Xeon).", "PBEsol+U single point, 2 runs (28 atoms, 6 k-points, spin-polarised): 21 s to 8.0 min each on 4 vCPUs (Intel Xeon).", "PBEsol+U search for the lowest filling of the orbitals (28 atoms, 6 k-points, spin-polarised, light settings): 8.2 min on 4 vCPUs (Intel Xeon).", "r²SCAN single point with independent-particle optics, 2 runs (28 atoms, 60 k-points, spin-polarised): 3.1 min (1 k-point for the optics, 83 empty bands) and 2.4 h (170 empty bands, k·p interpolation between the k-points) on 16 vCPUs (Intel Xeon).", "Together these used 60 vCPU-hours."]}}